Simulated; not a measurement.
{"formula": "InSiSe3", "space_group": "C2/m", "property": "point defect", "of": {"defect": "Si vacancy"}, "method": {"name": "r²SCAN+rVV10 supercell at one k-point, searched from several starting structures in PBEsol, corrected for its size, and set against HSE06's band edges", "program": "VASP 6.6.1, with our DFT code for the band edges and the permittivity, and pydefect 0.10.1 for the correction"}, "notes": ["Charges from +2 to −2 were calculated, in a supercell of 50 atoms whose images lie 10.4 Å apart. There, at one mean-value k-point, away from Γ, VASP relaxed 18 defect structures with PBEsol, and then, with r²SCAN+rVV10, the best at each charge that the defect held. A relaxation stops, often at its first step in the second functional, once it is predicted to gain under 4 meV more in the first or 8 meV in the second, and that gain is counted. One that runs out of steps may have up to 50 meV left. The size correction (after Kumagai and Oba) uses a static permittivity of 8.6 to 19.3 by axis.", "Only the nearest neighbours are listed, so longer bonds may be left out."], "caution": "Some of these results are doubtful; see the notes after them.", "values": {"stable_charges": null, "transition_levels": null, "formation_energy_with_fermi_level_at_valence_band_top_eV": null, "formation_energy_with_fermi_level_in_mid_gap_eV": null}, "structure": {"cell": {"a": 13.063, "b": 3.724, "c": 10.424, "beta": 91.78}, "sites": [["In", "4i", 0.0912, 0, 0.4362], ["Si", "4i", 0.403, 0, 0.2054], ["Se", "4i", 0.1432, 0, 0.9197], ["Se", "4i", 0.3118, 0, 0.3888], ["Se", "4i", 0.4239, 0, 0.7574]], "relaxed_in": "r²SCAN+rVV10", "starting_structure": "a calculated one from the Alexandria database"}, "ground_state": {"method": "r²SCAN+rVV10", "program": "our DFT code", "energy_above_hull_meV_per_atom": 112, "magnetic_order": "none"}, "notes_on_the_results": {"notes": ["The band edges are HSE06's, by our DFT code, 1.3 eV apart. Aligned by the mean electrostatic potential, HSE06's valence-band top lies 0.16 eV below r²SCAN+rVV10's, and its conduction-band bottom 0.20 eV above r²SCAN+rVV10's, whose gap is 0.90 eV with the supercell's settings. Unless it is said below, a deep level stays put while those edges move, so its depth changes by that edge's shift.", "The defect's levels aren't settled, since at a charge of +2 the whole cell rearranged. Started from the same rearrangement, the perfect supercell gains nothing that matters in PBEsol, so the rearrangement is the defect's own, and reaches too far for this cell.", "The study goes on without counting those runs of the defect, so none of the numbers below is settled. As the Fermi level rises through the gap, the defect's charge goes from 0 to −2. (0/−2) isn't settled: at a charge of −1, its hole might trap itself in so polar a crystal, and no distortion that would trap it was calculated. Whatever that state's energy, the charges 0 and −2 cross 0.58 eV above the valence-band top and 0.67 eV below the conduction-band bottom. The charge of 0 may not be stable at all, since the state at a charge of −1 may lie lower.", "At a charge of 0, one Se atom nearby moves 1.4 Å towards the site, and then has 1 Si at 2.32 Å, while one other Se atom moves 0.8 Å towards the site. At a charge of −2, its 4 nearest Se (at first 2.28 to 2.34 Å away) move by up to 0.2 Å outwards and 0.1 Å inwards.", "Formation energy, not settled: 2.71 eV with the Fermi level in mid-gap (2.80 eV at the valence-band top and 1.45 eV at the conduction-band bottom), under the conditions of growth that favour the defect most, with a chemical potential, counted from the element at 0 K, of −0.05 eV for Si, in equilibrium with solid InSe from the Materials Project, solid SiSe₂ (structure by analogy) and solid In₂Se₃ from the Materials Project. Under the conditions that favour it least, it costs 0.05 eV more. These energies put the crystal 59 meV per atom above its competing phases of other formulas, so it is taken as level with them, which narrows the chemical potentials' range or fixes them.", "At a charge of +2 at least one starting structure didn't settle, or rearranged the whole cell, and is left out.", "These further numbers aren't settled. Another state at a charge of +2 isn't counted, since the whole cell rearranged. A state at a charge of −1 isn't counted, since a carrier might trap itself more deeply. If they are counted, then by r²SCAN+rVV10's own states, at +2, +1, 0, −1 and −2, (+2/0) lies 0.29 eV above the valence-band top, and the metastable (−1/−2) lies 0.46 eV above the valence-band top.", "The remaining notes are on the crystal's structure and ground state.", "The crystal lies 112 meV per atom above another structure of this formula, one built by analogy with a form of InSiTe₃, in space group P-31m.", "At its size, the gap in r²SCAN+rVV10 is typically 20 to 40% too narrow, by our tests, and can be under half the real one."], "on_the_method": {"known_error": "This sort of defect wasn't checked systematically, but donors' levels deeper than 0.1 eV were 0.4 eV from measured ones on average, and anion vacancies' 0.6 eV; formation energies were 0.5 eV off for Schottky and Frenkel pairs, nearly all in halides, and a like calculation of neutral oxygen vacancies was 0.8 eV off."}}, "run_times": {"this_property": ["Our DFT code, r²SCAN single point, 2 runs (10 atoms): 14 s (40 k-points) and 23 s (160 k-points) on 4 vCPUs (AMD EPYC).", "Our DFT code, r²SCAN single point with band energies (10 atoms, 40 k-points, bands at 100 k-points): 13 s on 16 vCPUs (AMD EPYC).", "Our DFT code, r²SCAN single point with band energies, 2 runs (10 atoms, 40 k-points): 21 s (bands at 54 k-points) and 25 s (bands at 50 k-points) on 4 vCPUs (AMD EPYC).", "Our DFT code, HSE06 single point with band energies (10 atoms, 80 k-points, bands at 4 k-points): 3.2 min on 16 vCPUs (AMD EPYC).", "Our DFT code, r²SCAN single point with band energies (10 atoms, 96 k-points, bands at 4 k-points): 28 s on 4 vCPUs (Intel Xeon).", "Our DFT code, r²SCAN DFPT Γ-point phonons, permittivity and Born charges with their ground state (10 atoms, 96 k-points, further k-points of its own for the field's response): 44 s on 16 vCPUs (AMD EPYC).", "pydefect, finite-size charge corrections, 20 runs: 2 to 3 s each on 4 vCPUs, summing to 42 s.", "Its runs, timed or not, include those on the perfect crystal, and any on an element, but not those behind its hull of competing phases."]}}